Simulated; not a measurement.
{"formula": "CaCu2Si2", "space_group": "I4/mmm", "property": "phonon spectrum", "method": {"name": "harmonic phonons by finite displacements in r²SCAN", "program": "The DFT code for the forces and phonopy 4.13 for the interpolation, with our own scripts for the force constants and sums", "known_error": "In our tests on crystals that r²SCAN makes metals without moments, the entropy at 298 K was typically 2% from the measured one and at worst 13% too low (13 crystals), the highest optical frequency at Γ, without any longitudinal shift, typically 4% and at worst 14% (14), and the zone's boundary wasn't tested."}, "notes": ["The force constants are from frozen waves at 10 distinct wavevectors, on a superlattice that is at least 11 Å across.", "The electrons are smeared by 0.15 eV, which weakens any anomaly that comes from the Fermi surface.", "The sums over the modes are given whether or not the crystal survives to each temperature, and leave out anharmonicity, thermal expansion and the electrons' part.", "The k-points can move a metal's low modes far: in our tests a denser mesh raised one by half in one metal, and made a large imaginary one real in another.", "An instability that the Fermi surface causes between the calculated wavevectors could be missed, as could a weak one to a uniform strain.", "The Debye temperature is that of a Debye spectrum with the same mean frequency, and can lie far from the usual one, which rests on the sound waves.", "The dispersion's lines are in the reciprocal axes of the conventional cell, and run from Γ up to the wave that doubles the primitive cell. A point with * is interpolated, which is least sure for the lowest branches, and can make a real mode imaginary.", "Wavevectors q are in the reciprocal axes of the conventional cell."], "structure": {"cell": {"a": 4.035, "c": 9.855}, "sites": [["Ca", "2a", 0, 0, 0], ["Cu", "4d", 0, 0.5, 0.25], ["Si", "4e", 0, 0, 0.3798]], "relaxed_in": "r²SCAN", "starting_structure": "a measured one from the Crystallography Open Database"}, "values": {"has_imaginary_modes": false, "highest_frequency_cm-1": 408, "optical_frequencies_at_gamma_cm-1": [109, 109, 154, 192, 192, 194, 280, 301, 301, 314, 314, 394], "frequencies_at_zone_boundary_cm-1": {"q = (1/2, 0, 1/2)": [95, 103, 109, 135, 147, 148, 181, 200, 213, 279, 293, 296, 309, 311, 398], "q = (1/2, 1/2, 0)": [95, 131, 145, 148, 154, 156, 183, 184, 186, 280, 303, 304, 311, 316, 407], "q = (0, 0, 1)": [99, 99, 102, 102, 156, 159, 177, 178, 178, 283, 303, 303, 318, 318, 400]}, "dispersion_cm-1": {"(ζ, 0, 0)": {"ζ = 0": [0, 0, 0, 109, 109, 154, 192, 192, 194, 280, 301, 301, 314, 314, 394], "ζ = 1/4*": [65, 73, 104, 113, 127, 152, 180, 195, 198, 275, 295, 296, 312, 317, 397], "ζ = 1/2": [92, 105, 109, 139, 144, 149, 179, 200, 214, 275, 292, 296, 311, 316, 399], "ζ = 3/4*": [98, 103, 104, 122, 143, 157, 186, 186, 197, 281, 301, 303, 310, 310, 400], "ζ = 1": [99, 99, 102, 102, 156, 159, 177, 178, 178, 283, 303, 303, 318, 318, 400]}, "(ζ, ζ, 0)": {"ζ = 0": [0, 0, 0, 109, 109, 154, 192, 192, 194, 280, 301, 301, 314, 314, 394], "ζ = 1/8*": [53, 56, 80, 112, 115, 152, 186, 192, 196, 277, 295, 301, 311, 316, 396], "ζ = 1/4": [86, 101, 123, 124, 131, 149, 175, 192, 204, 274, 288, 304, 308, 316, 401], "ζ = 3/8*": [94, 126, 138, 141, 149, 151, 178, 189, 195, 276, 298, 308, 309, 312, 405], "ζ = 1/2": [95, 131, 145, 148, 154, 156, 183, 184, 186, 280, 303, 304, 311, 316, 407]}, "(0, 0, ζ)": {"ζ = 0": [0, 0, 0, 109, 109, 154, 192, 192, 194, 280, 301, 301, 314, 314, 394], "ζ = 1/4*": [31, 31, 54, 108, 108, 155, 190, 190, 194, 279, 300, 300, 315, 315, 400], "ζ = 1/2": [61, 61, 101, 108, 108, 156, 185, 185, 191, 279, 298, 298, 316, 316, 408], "ζ = 3/4*": [85, 85, 107, 107, 137, 158, 180, 180, 185, 281, 301, 301, 317, 317, 405], "ζ = 1": [99, 99, 102, 102, 156, 159, 177, 178, 178, 283, 303, 303, 318, 318, 400]}}, "density_of_states": {"bin_width_cm-1": 25, "percent_of_modes": [0, 0, 1, 8, 10, 14, 6, 16, 4, 0, 1, 15, 17, 0, 0, 3, 4]}, "mean_frequency_cm-1": 213, "mean_frequency_by_element_cm-1": {"Ca": 192, "Cu": 146, "Si": 292}, "debye_temperature_of_the_mean_frequency_K": 410, "widest_gap_cm-1": 75, "branch_groups": [{"branches": 6, "range_cm-1": [0, 159], "kinetic_energy_percent": {"Cu": 84, "Si": 11}}, {"branches": 3, "range_cm-1": [175, 214], "kinetic_energy_percent": {"Ca": 84, "Cu": 12}}, {"branches": 5, "range_cm-1": [274, 319], "kinetic_energy_percent": {"Si": 84, "Cu": 12}}, {"branches": 1, "range_cm-1": [394, 408], "kinetic_energy_percent": {"Si": 97}}], "zero_point_energy_meV_per_atom": 39.7, "vibrational_free_energy_meV_per_atom": {"50 K": 39, "100 K": 37, "200 K": 23, "298 K": -2, "600 K": -118, "1000 K": -330}, "vibrational_entropy_J_per_K_mol_atoms": {"50 K": 1.8, "100 K": 7.8, "200 K": 19.4, "298 K": 28.0, "600 K": 44.5, "1000 K": 57.1}, "isochoric_heat_capacity_J_per_K_mol_atoms": {"50 K": 4.8, "100 K": 12.8, "200 K": 20.2, "298 K": 22.6, "600 K": 24.3, "1000 K": 24.7}, "isochoric_specific_heat_at_298_K_J_per_g_K": 0.505, "mean_on_site_force_constant_N_per_m": {"Ca": 92, "Cu": 92, "Si": 151}, "rms_displacement_along_one_axis_at_298_K_Å": {"Ca": 0.081, "Cu": 0.089, "Si": 0.078}, "rms_displacement_along_one_axis_at_0_K_Å": {"Ca": 0.048, "Cu": 0.045, "Si": 0.049}, "rms_displacement_by_axis_at_298_K_Å": {"Ca": {"c": 0.087, "perpendicular to c": 0.077}, "Cu": {"c": 0.081, "perpendicular to c": 0.092}, "Si": {"c": 0.077, "perpendicular to c": 0.079}}}, "ground_state": {"method": "r²SCAN", "program": "dft", "energy_above_hull_meV_per_atom": 0, "magnetic_order": "none"}, "notes_on_the_results": {"notes": ["The zone's boundary is listed only where a wave doubles the cell. The softest mode there has 81% of its kinetic energy on Cu and 19% on Si, and moves the atoms mostly perpendicular to c. Cu moves furthest."]}, "run_times": {"this_property": ["r²SCAN single point (5 atoms, 1,152 k-points): 11 s on 4 vCPUs (AMD EPYC).", "r²SCAN single point, 35 runs: from 13 s (5 atoms, 1,152 k-points) to 83 s (20 atoms, 288 k-points) on 16 vCPUs (AMD EPYC), summing to 20 min.", "phonopy, phonon spectrum and thermal properties from given force constants (5 atoms): 1 s on 4 vCPUs (AMD EPYC).", "phonopy, phonon density of states from given force constants (5 atoms): 2 s on 4 vCPUs (AMD EPYC).", "phonopy, phonon dispersion from given force constants (5 atoms): 2 s on 4 vCPUs (AMD EPYC).", "Together these used 5.2 vCPU-hours."]}}